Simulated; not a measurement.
{"formula": "Rb2MgPu2Se6", "space_group": "C2/m", "property": "effective masses", "method": {"name": "r²SCAN+rVV10 without spin–orbit coupling or phonons, as the bare bands' conductivity masses, averaged over each edge's carriers at 300 K", "program": "The DFT code and BoltzTraP2 26.3.1", "known_error": "We have no test on magnets or on bands as narrow as its electrons', whose masses depend strongly on the functional, and whose real carriers often hop as small polarons."}, "notes": ["A carrier's mass is the harmonic mean over directions.", "The distance to the next band is the least at one k-point, among the states within 0.1 eV of the edge.", "A density-of-states mass is that of one band with both spins which would hold as many carriers.", "The moments are held in their order, which a real crystal may have lost at 300 K. Another order, even of nearly the same energy, can halve or double a heavy mass.", "Values are capped at 50 mₑ. A heavier mass is only rough, and the interpolation's noise can make it far too light.", "In reality an actinide's 5f bands are much changed by spin–orbit coupling and by correlation, which are left out, so the figures for any edge that is made of them are only a rough guide.", "Coordinates of k are in the reciprocal axes of the conventional cell.", "The remaining notes are on the crystal's structure and ground state.", "A partly filled 5f shell has several states in r²SCAN, and a calculation can end in one that is up to 0.1 eV per atom above the lowest, with another gap and another ranking of the magnetic orders.", "r²SCAN puts the filled 5f levels of plutonium too high and the empty ones too low, so the real gap may be much wider than r²SCAN's.", "With spin–orbit coupling a gap in r²SCAN+rVV10 is usually too narrow, so it needn't be nearer the real one than the gap without.", "r²SCAN+rVV10 can choose the wrong magnetic order, or give one to a crystal that really has none."], "caution": "Some of these results are doubtful; see the notes after them.", "values": {"electron_mass_mₑ": 14, "electron_masses_by_direction_mₑ": {"along b": 8.8, "along a": 11, "normal to the ab plane": "over 50"}, "electron_density_of_states_mass_mₑ": 12, "effective_density_of_conduction_states_at_300_K_per_cm3": 1.1e+21, "conduction_bottom_at": "zone-boundary point k = (0, 0, 0.5)", "distance_to_the_next_conduction_band_of_its_spin_eV": 0.0, "distance_to_the_conduction_bottom_of_the_other_spin_eV": 1.39, "hole_mass_mₑ": 3.0, "hole_masses_by_direction_mₑ": {"at 3° from a": 1.4, "along b": 4.2, "at 3° from the normal to the ab plane": 18}, "hole_density_of_states_mass_mₑ": 2.3, "effective_density_of_valence_states_at_300_K_per_cm3": 8.5e+19, "valence_top_at": "Γ", "distance_to_the_next_valence_band_of_its_spin_eV": 0.2, "distance_to_the_valence_top_of_the_other_spin_eV": 0.48}, "structure": {"cell": {"a": 7.18, "b": 12.15, "c": 8.341, "beta": 105.75}, "sites": [["Rb", "4g", 0, 0.1667, 0], ["Mg", "2c", 0, 0, 0.5], ["Pu", "4h", 0, 0.3336, 0.5], ["Se", "4i", 0.2655, 0, 0.3095], ["Se", "8j", 0.2293, 0.1659, 0.6898]], "relaxed_in": "r²SCAN+rVV10", "starting_structure": "a calculated one from the Alexandria database"}, "ground_state": {"method": "r²SCAN+rVV10", "program": "dft", "energy_above_hull_meV_per_atom": 57, "magnetic_order": "ferromagnetic"}, "notes_on_the_results": {"notes": ["The conduction band comes within 0.02 eV of its bottom at Γ too.", "Electrons, whose edge lies at the zone-boundary point k = (0, 0, 0.5): 8.83 mₑ along b, 10.8 along a and 380 normal to the ab plane, with a harmonic mean of 14.4. Their band comes within 0.02 eV of that edge at Γ, where the gap counts as direct. Their density-of-states mass, that of one band with both spins which would hold as many carriers as all their valleys do, is 12.1 mₑ. At the edge's own wavevector, the next band of its spin lies 0.02 eV higher. Among the states within 0.1 eV of the edge, that vertical distance falls to zero. The other spin's edge lies about 1.39 eV higher.", "HSE06 puts a band edge in another valley, so the masses may differ from these.", "The gap of these bands, 0.49 eV, is well under HSE06's, 1.32, so their edges may be other states than the real ones, or have other shapes.", "The remaining notes are on the crystal's structure and ground state.", "The ground state's moments on plutonium are the spins alone, without the orbital moments that spin–orbit coupling brings. The real moments on plutonium, and their order, may be quite different, or they may vanish."]}, "run_times": {"this_property": ["r²SCAN+rVV10 single point with band energies, 5 runs (11 atoms, 144 k-points, spin-polarised): from 1.9 min (bands at 55 k-points) to 4.9 min (bands at 285 k-points) on 16 vCPUs, summing to 15 min.", "BoltzTraP2, band interpolation and Boltzmann transport (11 atoms, 10 bands, 583 irreducible k-points): 6 s on 4 vCPUs (AMD EPYC).", "Together these used 4.1 vCPU-hours."]}}